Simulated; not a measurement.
{"formula": "Rb2PbMnCl6", "space_group": "Fm-3m", "property": "effective masses", "method": {"name": "r²SCAN+U+rVV10 without spin–orbit coupling or phonons, as the bare bands' conductivity masses, averaged over each edge's carriers at 300 K", "program": "The DFT code and BoltzTraP2 26.3.1", "known_error": "We have no test on magnets, whose masses depend strongly on the functional and the U."}, "notes": ["The distance to the next band is the least at one k-point, among the states within 0.1 eV of the edge.", "The masses are averaged over magnetic domains.", "Spin–orbit coupling on its heavy atoms can change the masses markedly.", "The moments are held in their order, which a real crystal may have lost at 300 K. Another order, even of nearly the same energy, can halve or double a heavy mass.", "These masses can depend strongly on the U, and with the same U two codes differed by a quarter in one of our tests. Real carriers in such a crystal may hop as small polarons, which are left out.", "The remaining notes are on the crystal's structure and ground state.", "In our tests on five chlorides and bromides, the gap in r²SCAN with a U was up to 1.5 eV too narrow.", "With spin–orbit coupling a gap in r²SCAN+U+rVV10 is usually too narrow, so it needn't be nearer the real one than the gap without.", "r²SCAN+U+rVV10 can choose the wrong magnetic order, or give one to a crystal that really has none."], "structure": {"cell": {"a": 10.62}, "sites": [["Rb", "8c", 0.25, 0.25, 0.25], ["Pb", "4a", 0, 0, 0], ["Mn", "4b", 0.5, 0.5, 0.5], ["Cl", "24e", 0.2643, 0, 0]], "relaxed_in": "r²SCAN+U+rVV10 (U = 1.7 eV on Mn)", "starting_structure": "a calculated one from the Alexandria database"}, "values": {"electron_mass_mₑ": 0.59, "electron_density_of_states_mass_mₑ": 1.4, "effective_density_of_conduction_states_at_300_K_per_cm3": 4e+19, "distance_to_the_next_conduction_band_of_its_spin_eV": 0.34, "hole_mass_mₑ": 1.4, "hole_density_of_states_mass_mₑ": 2.8, "effective_density_of_valence_states_at_300_K_per_cm3": 1.2e+20, "distance_to_the_next_valence_band_of_its_spin_eV": 0.35}, "ground_state": {"method": "r²SCAN+U+rVV10", "program": "dft", "energy_above_hull_meV_per_atom": 47, "magnetic_order": "antiferromagnetic"}, "notes_on_the_results": {"notes": ["The magnetic cell is twice as large as the crystal's primitive cell. That folds the bands, so the next band can be the same one, brought from another wavevector."]}, "run_times": {"this_property": ["r²SCAN+U+rVV10 single point with band energies, 6 runs (20 atoms, 64 k-points, spin-polarised): from 22 s (bands at 16 k-points) to 2.9 min (bands at 320 k-points) on 16 vCPUs (Intel Xeon), summing to 9.2 min.", "BoltzTraP2, band interpolation and Boltzmann transport (20 atoms, 12 bands, 385 irreducible k-points): 12 s on 4 vCPUs (AMD EPYC).", "Together these used 2.5 vCPU-hours."]}}